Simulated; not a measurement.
{"formula": "Zr3Al3C5", "space_group": "P6_3/mmc", "property": "shifts of the vibrations at Γ with pressure", "method": {"name": "harmonic modes at Γ, from force constants by perturbation theory in r²SCAN, in cells with 2% less and more volume, with the shape and atoms relaxed", "program": "The DFT code, with our own scripts for the modes and their slopes", "known_error": "In our only test on a metal, Sb, the slope was nearly twice the measured one, while in 14 insulators without moments, half of 62 measured slopes, all under 10 cm⁻¹ per GPa, were met within 0.4."}, "notes": ["A Grüneisen parameter is −d ln ν/d ln V, and a slope is that times the frequency over the bulk modulus, both at zero pressure and 0 K.", "In our tests, two codes' Grüneisen parameters differed by up to 0.15 for lines above 170 cm⁻¹, and mostly by up to 0.4 for those from 90 to 150, and none under 90 was compared. For a line near 90 cm⁻¹ that pressure softens fast, they were −5.9 and −4.4.", "The k-points can move a metal's low modes far: in our tests a denser mesh raised one by half in one metal, and made a large imaginary one real in another."], "caution": "Some of these results are doubtful; see the notes after them.", "structure": {"cell": {"a": 3.348, "c": 27.636}, "sites": [["Zr", "2a", 0, 0, 0], ["Zr", "4f", "1/3", "2/3", 0.5955], ["Al", "2b", 0, 0, 0.25], ["Al", "4f", "1/3", "2/3", 0.1774], ["C", "2c", "1/3", "2/3", 0.25], ["C", "4e", 0, 0, 0.1525], ["C", "4f", "1/3", "2/3", 0.0502]], "relaxed_in": "r²SCAN", "starting_structure": "a calculated one from the Materials Project"}, "values": {"highest_mode_slope_cm-1_per_GPa": 4.6, "highest_mode_gruneisen_parameter": 1.2, "least_gruneisen_parameter_of_modes_from_50_cm-1": 1.07, "modes": [{"frequency_cm-1": 83, "symmetry": "E2g", "allowed_in": "Raman", "gruneisen_parameter": 1.4, "slope_cm-1_per_GPa": 0.6, "kinetic_energy_and_motion": "Zr 43%, Al 40%, C 18%"}, {"frequency_cm-1": 194, "symmetry": "A1g", "allowed_in": "Raman", "gruneisen_parameter": 1.41, "slope_cm-1_per_GPa": 1.3, "kinetic_energy_and_motion": "Zr 81%"}, {"frequency_cm-1": 409, "symmetry": "A1g", "allowed_in": "Raman", "gruneisen_parameter": 1.77, "slope_cm-1_per_GPa": 3.5, "kinetic_energy_and_motion": "Al 61%, C 24%, Zr 16%"}, {"frequency_cm-1": 588, "symmetry": "E1g", "allowed_in": "Raman", "gruneisen_parameter": 1.67, "slope_cm-1_per_GPa": 4.8, "kinetic_energy_and_motion": "C 79%, Al 21%; stretches Al–C"}, {"frequency_cm-1": 589, "symmetry": "E2g", "allowed_in": "Raman", "gruneisen_parameter": 1.67, "slope_cm-1_per_GPa": 4.8, "kinetic_energy_and_motion": "C 79%, Al 21%; stretches Al–C"}, {"frequency_cm-1": 619, "symmetry": "A1g", "allowed_in": "Raman", "gruneisen_parameter": 1.1, "slope_cm-1_per_GPa": 3.3, "kinetic_energy_and_motion": "C 86%"}, {"frequency_cm-1": 629, "symmetry": "B1g", "allowed_in": "neither Raman nor infrared", "gruneisen_parameter": 1.07, "slope_cm-1_per_GPa": 3.3, "kinetic_energy_and_motion": "C 97%"}, {"frequency_cm-1": 638, "symmetry": "A1g", "allowed_in": "Raman", "gruneisen_parameter": 1.1, "slope_cm-1_per_GPa": 3.4, "kinetic_energy_and_motion": "C 81%, Al 19%"}, {"frequency_cm-1": 790, "symmetry": "E2g", "allowed_in": "Raman", "gruneisen_parameter": 1.2, "slope_cm-1_per_GPa": 4.6, "kinetic_energy_and_motion": "C 72%, Al 28%; stretches Al–C"}, {"frequency_cm-1": 790, "symmetry": "E1u", "allowed_in": "infrared", "gruneisen_parameter": 1.2, "slope_cm-1_per_GPa": 4.6, "kinetic_energy_and_motion": "C 72%, Al 28%; stretches Al–C"}], "other_modes_as_cm-1_and_gruneisen_parameter": [[60, 1.3], [86, 2.0], [109, 1.3], [120, 1.5], [143, 1.6], [152, 1.6], [163, 2.0], [172, 1.68], [180, 1.89], [204, 1.46], [242, 1.45], [243, 1.44], [255, 1.62], [282, 1.15], [282, 1.15], [285, 1.45], [307, 1.65], [336, 1.41], [412, 1.69], [478, 1.42], [496, 1.28], [517, 1.46], [517, 1.46], [519, 1.35]], "bulk_modulus_GPa": 205, "percent_change_of_axes_for_1_percent_of_volume": {"a": 0.31, "c": 0.38}}, "measured": ["Measured: bulk modulus 202 GPa (ceramic)."], "ground_state": {"method": "r²SCAN", "program": "dft", "energy_above_hull_meV_per_atom": 0, "magnetic_order": "none"}, "notes_on_the_results": {"notes": ["If it's really a metal, free electrons largely hide the infrared lines.", "8 more frequencies, from 522 to 779 cm⁻¹, aren't listed.", "Its harmonic spectrum, by frozen waves, has a mode of 53i cm⁻¹ at M, so the crystal may distort at 0 K, and all of this is for the undistorted structure."]}, "run_times": {"this_property": ["r²SCAN relaxation in a fixed cell, 5 runs (22 atoms, 450 k-points): from 17 s (3 steps) to 45 s (6 steps) on 16 vCPUs, summing to 2.2 min.", "r²SCAN DFPT Γ-point phonons with their ground state, 3 runs (22 atoms, 450 k-points): 10 to 13 min each on 16 vCPUs (AMD EPYC), summing to 35 min.", "Together these used 9.9 vCPU-hours."]}}